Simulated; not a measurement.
{"formula": "RhPSe", "space_group": "P2_13", "property": "band gap's change with temperature", "method": {"name": "the non-adiabatic theory of Allen, Heine and Cardona, with r²SCAN's electrons and harmonic phonons from displaced atoms in a supercell, and a learned potential's thermal expansion", "program": "VASP 6.6.1, with our DFT code for the Born charges, the electronic permittivity and the expansion's effect on the gap; UPET 0.3.1 for the learned potentials; phonopy 4.13.0 to test the phonons; and our own scripts for the force constants, the longest polar waves, Fröhlich's estimate and the expansion", "known_error": "In our tests on tetrahedral group IV, III–V and II–VI semiconductors, 12 slopes near 300 K were typically 12% off measurement, mostly too gentle, and 15 zero-point shifts 40% off (most against the values in Miglio et al., arXiv:2011.12765), mostly too large in size, but other crystals may err far more: in LiH the method missed nearly all of the gap's measured fall from 0 to 300 K."}, "notes": ["Each shift, and each change of the cell, is from the static crystal, whose atoms are at rest. A band edge's shift is positive upward in energy. The edges' wave vectors are the ground state's, and a real or warm crystal may order its valleys otherwise. Excitons, spin–orbit coupling and the phonons' anharmonicity are left out.", "The thermal expansion is by the quasi-harmonic approximation to first order, in the learned potential PET-OMAD, on a structure that the potential relaxed and DFT didn't. Its strains are put on the cell that is given, and DFT gives their effect on the gap.", "Such potentials' expansions are typically 10 to 20% off measurement, and sometimes far more.", "The phonons were calculated in one supercell, of 48 atoms and with one wave vector for its electrons, and interpolated to a mesh of 14×14×14, with a correction for longer polar waves.", "Fröhlich's binding, αħω, is what the field of the polar phonons alone would give a carrier at its band edge, and is only for comparison. Its mass is the square of the mean of √m over directions and over the edge's bands, a polar phonon's energy from the edge.", "A band edge's k is in the reciprocal vectors of the cell that is given.", "The gap at 300 K is the ground state's gap plus the shift, so it has that gap's error.", "The remaining notes are on the crystal's structure and ground state.", "A real form can lie above another if it is made at high pressure or temperature. DFT can also misrank two forms, as r²SCAN puts rutile above anatase, and hcp Co above bcc.", "The gap in r²SCAN is typically 20 to 30% too narrow, by our tests."], "caution": "Some of these results are doubtful; see the notes after them.", "structure": {"cell": {"a": 5.826}, "sites": [["Rh", "4a", 0.0138, 0.0138, 0.0138], ["P", "4a", 0.6135, 0.6135, 0.6135], ["Se", "4a", 0.3847, 0.3847, 0.3847]], "relaxed_in": "r²SCAN", "starting_structure": "a calculated one from the Materials Project"}, "values": {"slope_at_300_K_meV_per_K": -0.39, "zero_point_shift_meV": -86, "shift_at_300_K_meV": -157, "change_from_0_to_300_K_meV": -71, "band_gap_at_300_K_in_r²SCAN_eV": 1.22, "by_vibrations_at_a_fixed_lattice": {"slope_at_300_K_meV_per_K": -0.31, "zero_point_shift_meV": -70, "shift_at_300_K_meV": -125}, "by_thermal_expansion": {"slope_at_300_K_meV_per_K": -0.08, "zero_point_shift_meV": -17, "shift_at_300_K_meV": -31}, "valence_edge_at_a_fixed_lattice": {"at": "a point near k = (0.41, 0, 0.4)", "slope_at_300_K_meV_per_K": 0.18, "zero_point_shift_meV": 44, "shift_at_300_K_meV": 76}, "conduction_edge_at_a_fixed_lattice": {"at": "a point near k = (0.43, 0.43, 0.43)", "slope_at_300_K_meV_per_K": -0.13, "zero_point_shift_meV": -26, "shift_at_300_K_meV": -49}, "frohlich_coupling": {"hole": 0.1, "electron": 0.13}, "frohlich_binding_meV": {"hole": 4, "electron": 5}, "frohlich_mass_m_e": {"hole": 0.41, "electron": 0.66}, "mean_electronic_permittivity": 17.4, "mean_static_permittivity": 20.5, "mean_polar_phonon_meV": 43, "mean_phonon_meV": 31, "rms_displacement_along_one_axis_pm": {"P": {"0 K": 4.2, "300 K": 5.9}, "Se": {"0 K": 3.4, "300 K": 5.7}, "Rh": {"0 K": 3.0, "300 K": 5.2}}, "volume_change_in_a_learned_potential_percent": {"0 K": 0.49, "300 K": 0.91}}, "ground_state": {"method": "r²SCAN", "program": "our DFT code", "energy_above_hull_meV_per_atom": 20, "band_gap_eV": 1.37, "magnetic_order": "none"}, "notes_on_the_results": {"notes": ["A second learned potential, PET-MAD, gives its own expansion, likewise of a structure that it relaxed, which moves the gap by −14 meV at 0 K and −26 meV at 300 K, with a slope of −0.068 meV/K.", "Halving that mesh moves the shifts at 0 and 300 K by 2 and 1 meV, and the slope by 0.01 meV/K.", "Another valley lies close to the conduction edge, and may shift differently.", "The valence edge's shift was taken 0.04 Å⁻¹ from it, at the nearest point that the sums' meshes hold, which makes it less sure.", "In VASP's runs for the vibrations, the gap between the wave vectors of the ground state's edges is 1.38 eV before any shift.", "The remaining notes are on the crystal's structure and ground state.", "The crystal lies 20 meV per atom above another structure of this formula, one from Alexandria in space group Pca2_1."]}, "run_times": {"this_property": ["Our DFT code, r²SCAN single point, 8 runs (12 atoms): from 12 s (5×5×5 k-mesh) to 23 s (250 k-points) on 4 vCPUs, summing to 2.4 min.", "Our DFT code, r²SCAN DFPT permittivity and Born charges with their ground state (12 atoms, 5×5×5 k-mesh, further k-points of its own for the field's response): 21 s on 16 vCPUs (AMD EPYC).", "The learned potential PET-OMAD, relaxation, and quasi-harmonic phonons in supercells (12-atom unit cell): 96 s on 4 vCPUs (AMD EPYC).", "Our DFT code, r²SCAN single point with band energies, 7 runs (12 atoms, 54 k-points, bands at 34 k-points): 10 to 26 s each on 4 vCPUs, summing to 2.2 min.", "The learned potential PET-MAD, relaxation, and quasi-harmonic phonons in supercells (12-atom unit cell): 1.9 min on 4 vCPUs (AMD EPYC).", "Our DFT code, r²SCAN single point with band energies, 3 runs (12 atoms, 54 k-points): from 8 s (bands at 1 k-point) to 10 s (bands at 15 k-points) on 4 vCPUs (AMD EPYC), summing to 27 s."]}}